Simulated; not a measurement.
{"formula": "VCoRuSi", "space_group": "F-43m", "property": "plasma frequency and Fermi velocity", "method": {"name": "r²SCAN", "program": "The DFT code and BoltzTraP2 26.3.1", "known_error": "In our tests on 28 metals, its plasma frequencies missed the measured ones by 13% in the median and were mostly too high, most of all in the magnets Fe and FeSn, at 1.7 and 2.6 times the measured."}, "notes": ["BoltzTraP2 interpolated the bands from 145 irreducible k-points. The sums over the Fermi surface are at 300 K, without spin–orbit coupling. The plasma frequency is Drude's, unscreened. All electrons are taken to have one mean free path λ, which isn't calculated. Correlations that make electrons heavier are left out.", "These are the figures of the magnetic order that is given, and can change much with that order.", "The remaining notes are on the crystal's structure and ground state.", "r²SCAN puts the magnetic metals Cr, Fe and Co too low in energy beside many of their compounds, so one that has been made can seem unstable, most of all where that element is among its competing phases.", "r²SCAN can give a metal moments that are too large, or that the real one lacks, and can choose the wrong order."], "values": {"plasma_frequency_eV": 1.55, "rms_fermi_velocity_1e5_m_per_s": 1.74, "resistivity_times_mean_free_path_1e-16_ohm_m2": 51.8, "spin_polarisation_of_current_percent": 100}, "structure": {"cell": {"a": 5.798}, "sites": [["V", "4a", 0, 0, 0], ["Co", "4c", 0.25, 0.25, 0.25], ["Ru", "4d", 0.75, 0.75, 0.75], ["Si", "4b", 0.5, 0.5, 0.5]], "relaxed_in": "r²SCAN", "starting_structure": "a calculated one from the Open Quantum Materials Database"}, "ground_state": {"method": "r²SCAN", "program": "dft", "energy_above_hull_meV_per_atom": 18, "magnetic_order": "ferromagnetic"}, "notes_on_the_results": {"notes": ["The mean plasma frequency is 1.55 eV for the majority spin and 0.03 eV for the minority spin, which add in squares. In these sums the two spins have 0.37 and 0.00 states per eV and atom. With one relaxation time, the current's spin polarisation is 100%, in favour of the majority spin."]}, "run_times": {"this_property": ["r²SCAN single point with band energies, 3 runs (4 atoms, 16×16×16 k-mesh, spin-polarised): from 62 s (bands at 56 k-points) to 97 s (bands at 320 k-points) on 4 vCPUs, summing to 3.9 min.", "BoltzTraP2, band interpolation and Boltzmann transport, 2 runs (4 atoms, 7 bands): 4 s (56 irreducible k-points) and 4 s (145 irreducible k-points) on 4 vCPUs (Intel Xeon).", "Together these used 16 vCPU-minutes."]}}